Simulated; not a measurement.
{"formula": "LaIrSbO6", "space_group": "P312", "property": "refractive index and optical absorption", "method": {"name": "r²SCAN by independent particles, moved to HSE06's gap, without excitons, local fields, phonons or spin–orbit coupling", "program": "The DFT code (and the DFT code for the ground state's spin–orbit coupling)", "known_error": "We have no test on magnets, and in our tests on 54 other crystals with direct gaps over 1.2 eV, it missed the refractive index measured below the gap by 3% on average."}, "notes": ["Spin–orbit coupling, which is left out, may change the gap and this spectrum.", "The onsets share the error of HSE06's gap. In our one test on a magnet of a 4d or 5d metal HSE06's gap was about 2 eV wider than the measured one, and in 44 magnetic insulators of 3d metals it missed by 0.7 eV on average.", "The remaining notes are on the crystal's structure and ground state.", "The magnetic orders were compared without spin–orbit coupling, which is strong on Ir, and can change which is lowest.", "r²SCAN can choose the wrong magnetic order, or give one to a crystal that really has none."], "caution": "Some of these results are doubtful; see the notes after them.", "structure": {"cell": {"a": 5.294, "c": 5.181}, "sites": [["La", "1a", 0, 0, 0], ["Ir", "1d", "1/3", "2/3", 0.5], ["Sb", "1f", "2/3", "1/3", 0.5], ["O", "6l", -0.0009, 0.3649, 0.2903]], "relaxed_in": "r²SCAN", "starting_structure": "a calculated one, made by putting other elements into a structure from the Materials Project or the Crystallography Open Database and relaxing it with the learned potential PET-OMat"}, "values": {"refractive_index_at_long_wavelengths": 2.25, "electronic_permittivity": 5.07, "refractive_index_at_589_nm": 2.2, "refractive_index_at_589_nm_by_polarisation": {"across c": 2.4, "along c": 1.99}, "birefringence_at_long_wavelengths": 0.335, "birefringence_at_589_nm": 1.366, "abbe_number": null, "onset_of_direct_absorption_at_1_per_μm_eV": 1.67, "onset_above_band_gap_eV": 0.08, "onset_of_direct_absorption_at_10_per_μm_eV": 1.81, "direct_absorption_at_589_nm_per_μm": 17, "efficiency_of_an_ideal_solar_cell_0.5_μm_thick_by_direct_absorption_percent": 20.5}, "ground_state": {"method": "r²SCAN", "program": "The DFT code, and the DFT code for spin–orbit coupling, in r²SCAN's locally collinear form", "energy_above_hull_meV_per_atom": 61, "magnetic_order": "ferromagnetic", "kind_of_order_is_decided_in_this_method": false}, "notes_on_the_results": {"notes": ["Every transition is moved up by 1.28 eV, which makes the least direct gap 1.66 eV, as in HSE06. The band gap in HSE06 is 1.59 eV, and without phonons nothing is absorbed between the two.", "The transition across r²SCAN's least direct gap, at M, is forbidden or nearly so: its Kane energy 2|p|²/m is under 0.01 eV. No transition at that point up to 3.0 eV higher has a mean Kane energy of 1 eV.", "The polarisations' onsets lie close together: their spread, from where one reaches 1 per μm to where all do, is 0.02 eV.", "Up to 9 eV, the mean ε₂, smoothed by 0.1 eV, has peaks of 4.5 at 2.0 eV, 2.3 at 5.0 eV and 6.3 at 8.2 eV.", "Light of 589 nm lies above the direct gap, so the index there is the real part of a complex one, which we haven't tested and which can change fast with the wavelength. The mean index doesn't rise from 656 nm to 486, where it is 2.87 and 1.67, so it has no Abbe number.", "The mean indices, the absorption, its onsets and the efficiency are from n and k averaged over the three principal polarisations, whose permittivities are the eigenvalues of the complex tensor. The electronic permittivity is the mean of those eigenvalues in the static limit, and so needn't be the mean index squared. At 589 nm the three polarisations have indices of 1.64, 1.98 and 2.98, and coefficients 4πk/λ of 12, 5.5 and 32 per μm. The calculated state has less symmetry than the space group, so the principal polarisations aren't those that the space group singles out, and this spectrum is that of one domain. A figure across c is from ε averaged over that plane. Where the polarisations differ much, a real film or powder can be far from their mean, depending on its grains' size and orientation.", "Sunlight (AM1.5G) offers 25.9 mA/cm² above the band gap of 1.59 eV, of which a film 500 nm thick on a mirror, with no reflection at its front, absorbs 17.4 by direct transitions. With only the radiative loss of a perfect absorber with that gap, a film's efficiency would be 20.5%. That is as uncertain as the absorption near the edge.", "The shift exceeds the gap that it corrects, so the strength of the absorption near the edge is uncertain. Where that absorption is strong, the index is uncertain too, even at long wavelengths. In a magnet one shift for all transitions is crude, and those within an ion's own shell, which colour many such crystals, are missing. Its magnetic order, with its orbitals, has less symmetry than the given structure, and so adds to any difference between polarisations. Domains, or warmth, would average that part out. If p, d or f levels of Ir and Sb form a band edge, spin–orbit coupling mixes them, which can brighten a weak or forbidden transition, though not one that parity forbids. r²SCAN misplaces the f levels of La, so the transitions from or to them are unreliable.", "The order of its orbitals, or a slight distortion, splits polarisations that the given structure makes alike, so the spread of the onsets is unsure, and the birefringence may owe something to that order.", "HSE06 can hold up moments and open a false gap in a compound of a 4d or 5d metal that is really a metal, as many ruthenates and molybdates are.", "The remaining notes are on the crystal's structure and ground state.", "The magnetic order is undecided, since the lowest states are too close to rank with confidence.", "A distortion to a lower symmetry strains the crystal by up to 1.3% and shifts atoms by up to 0.04 Å, which is averaged out in the structure that is given.", "Without a U, the gap in r²SCAN of a compound with moments on an open d shell can be several times too narrow.", "Spin–orbit coupling takes the ground state's largest spin moment from 0.47 to 0.26 μB.", "The two runs' gaps are 0.35 eV with the coupling and 0.31 eV without it. The gap with the coupling is given as it stands, so its difference from the ground state's own gap includes the change of PAW data. The spins' common axis was held where it started, and another may be lower in energy.", "With spin–orbit coupling, Ir's spin density can point many ways within each atom, and r²SCAN has no unique form for that. The run with it takes the locally collinear form, which follows the spin's direction at each point. The gap and Ir's spin can depend strongly on that choice, and on the code. The projected form, which is the DFT code's default and takes only the spin along one axis, tends to give narrower gaps, and the multicollinear form wider ones. None is known to be the most accurate."]}, "run_times": {"this_property": ["HSE06 single point with band energies (9 atoms, 4×4×4 k-mesh, bands at 1 k-point, spin-polarised): 31 s on 16 vCPUs (AMD EPYC).", "r²SCAN single point with independent-particle optics (9 atoms, 300 k-points, 150-point k-mesh for the optics, 85 bands, k·p interpolation between the k-points, spin-polarised): 34 s on 16 vCPUs (AMD EPYC).", "r²SCAN single point with independent-particle optics (9 atoms, 300 k-points, 1 k-point for the optics, 29 empty bands, spin-polarised): 36 s on 16 vCPUs (AMD EPYC).", "Together these used 27 vCPU-minutes."]}}